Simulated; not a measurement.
{"material": "amorphous SiO₂/largely crystalline HfO₂ with an oxide layer of 50% B and 50% Ba, at 10.9×10¹⁴ cations/cm²", "family": "thinner and thicker dipole layers between amorphous silica and largely crystalline hafnia", "design": {"dopant": "B", "codopant": "Ba", "share": 50, "cations": 12}, "added_cations_1e14_per_cm2": {"B": 5.44, "Ba": 5.44}, "method": "Learned potentials made this structure. NEP89 quenched the two films, and PET-MAD relaxed them, and then, with every mass set to 25 u, melted the middle of the stack at 5000 K, held it at 3200 K for 4.5 ps, cooled it to 1400 K in 9 ps and then to 100 K, and relaxed it. r²SCAN at 500 eV (PAW, Γ point, dipole correction) then relaxed it for up to 12 steps, towards 0.12 eV/Å. Atoms tagged 0 stayed where the potentials put them, and those tagged 2 moved as one body. The undoped stacks' and crystalline oxides' values were calculated beforehand in the DFT code, with the same PAW files. A threshold shift is the vacuum step of a blank, which is the same stack with a layer of HfO₂, less this stack's. The blank's layer has as many cations as this one. What HSE06 adds to the blank is taken from a blank with eight. No cell was tested for whether bonds still join the silica to the hafnia.", "check_against_measurements": "At this dose the method failed its check. With La, Al and Y, mean shifts from the blank were 0.37 V off, where predicting no shift gives 0.29, though the three came out in the measured order. From the stack with no layer, which wasn't the check's zero, they were 0.20 V off. The measured values were interpolated or scaled from other doses, and the other elements and quantities are unchecked at this one. No measured shift was compared for B. No measured shift was compared for Ba.", "limits": "There is no silicon channel, gate metal or fixed charge, and the layer was put at the interface by hand. The potentials have no explicit long-range electrostatics. PET-MAD's energies favour large dipoles more than r²SCAN's do, so it probably exaggerates differences between layers. The slab's free faces can set its gap. The melt's height is fixed by an assumed volume for each oxide, which the added thickness mostly repeats.", "note": "This is one small glass. Its step scatters from glass to glass by 0.6 to 1.2 V, depending on the layer, so only the mean of many is a prediction. A state's shares are as the DFT code divides it among the atoms, and another division would give other shares.", "zero_of_the_shifts": "The blank only adds HfO₂ to HfO₂, which should shift nothing, yet its vacuum step lies 0.41 ± 0.05 V from that of the stack with no layer, for an unknown cause. So the zero of these shifts is unsure by about that much, and those from the blank were mostly more negative than the measured ones.", "threshold_shift_of_all_cells_V": {"mean": -1.171, "standard_error": 0.091, "cells": 126, "mean_from_the_stack_with_no_layer": -0.758}, "r2SCAN": {"vacuum_step_hafnia_less_silica_eV": -0.442, "slab_gap_eV": 4.231, "highest_filled_state_shares": {"O": 0.94, "Si": 0.0, "Hf": 0.02, "Ba": 0.02, "B": 0.02}, "lowest_empty_state_shares": {"O": 0.45, "Si": 0.0, "Hf": 0.52, "Ba": 0.03, "B": 0.0}, "threshold_shift_V": -1.418, "largest_force_left_eV_per_angstrom": 0.239, "dopants": {"B": {"effective_coordination_number": 2.62, "oxygen_bond_angstrom": 1.335, "share_of_its_oxygens_on_Si": 0.13, "share_of_its_oxygens_on_Hf": 0.33}, "Ba": {"effective_coordination_number": 5.74, "oxygen_bond_angstrom": 2.702, "share_of_its_oxygens_on_Si": 0.04, "share_of_its_oxygens_on_Hf": 0.67}}, "Si_O_Si_bridges": 47, "oxygens_on_one_Si": 2, "O_O_bonds": 0}, "structure_from_the_learned_potentials": {"cell_angstrom": [10.5, 10.5, 31.0], "elements": "O Si O O O O Si O O O Si O O Si O O Si Si Si O O Si O O O Si Si O Si O O O Si O O Si Si O O Si O Si O Si O O O O Si Si O O Si O O Si O O Si O O O O O O O Si O O O Si O O O Hf O O O O O Hf O O Hf O O Hf O O O Hf O O O Hf O O O Hf O Hf O O O O O O O O O O O Hf O O Hf Hf Hf O O Hf O O Hf Hf Hf Hf Hf Hf Hf O O O Hf Hf Hf O O O O O O Hf O O Ba B O O O Ba Ba O Ba O B O Ba O B Ba O B B O O B O O O O", "tags": "010010001011001101110100101100110100100110001000000100100001011101101111112212221112112212212112212111222112122222112122222121222111111121111212111111111111111111111111111", "positions_angstrom": [[7.891, 5.193, 6.607], [9.304, 1.884, 10.665], [6.822, 0.282, 8.336], [1.609, 0.13, 8.287], [1.85, 1.483, 10.576], [0.536, 1.276, 6.165], [8.693, 3.921, 7.271], [8.406, 7.182, 8.308], [3.494, 8.827, 12.253], [0.491, 7.145, 8.2], [8.923, 4.729, 10.341], [7.79, 1.8, 10.149], [2.058, 3.404, 5.657], [9.74, 7.282, 9.246], [9.809, 6.103, 10.388], [7.08, 8.934, 10.218], [4.563, 2.6, 8.545], [2.12, 8.164, 11.695], [3.62, 4.707, 11.709], [7.428, 5.116, 10.715], [5.439, 8.671, 8.04], [9.885, 9.505, 11.38], [3.94, 5.146, 5.518], [1.858, 6.798, 5.927], [3.08, 5.111, 10.227], [4.308, 0.776, 6.216], [6.103, 5.918, 11.107], [9.616, 0.613, 11.616], [6.03, 9.64, 9.19], [7.02, 7.79, 6.134], [6.012, 9.629, 12.495], [3.925, 0.878, 12.202], [7.302, 1.797, 8.602], [9.768, 8.753, 9.939], [4.41, 7.724, 5.772], [0.564, 7.515, 6.604], [7.121, 8.634, 11.823], [9.622, 7.086, 5.976], [4.414, 2.258, 5.468], [3.214, 1.979, 11.282], [6.888, 2.732, 17.372], [1.221, 1.483, 9.089], [6.127, 2.892, 8.643], [3.434, 6.524, 6.254], [5.235, 4.73, 11.784], [3.928, 3.719, 7.591], [5.436, 10.142, 5.859], [4.317, 1.161, 7.808], [8.194, 6.815, 6.727], [3.628, 3.622, 6.002], [8.135, 2.38, 7.318], [1.399, 7.088, 12.697], [0.884, 2.815, 6.586], [3.536, 6.479, 7.864], [10.136, 1.576, 9.321], [1.424, 10.497, 6.665], [8.848, 4.271, 8.831], [2.868, 0.084, 5.929], [5.616, 8.594, 6.423], [9.507, 3.44, 11.206], [0.703, 9.109, 6.346], [6.64, 7.105, 12.076], [2.992, 3.291, 12.206], [4.805, 10.061, 10.183], [10.112, 3.799, 6.497], [4.1, 2.52, 10.063], [3.565, 6.5, 9.488], [1.507, 2.741, 8.102], [5.141, 6.616, 9.979], [4.289, 9.893, 17.053], [4.567, 9.949, 11.802], [2.581, 7.611, 10.21], [5.168, 6.475, 15.088], [3.433, 7.201, 19.876], [10.103, 0.633, 24.003], [8.356, 10.017, 23.716], [2.78, 3.069, 20.568], [6.604, 9.695, 25.528], [8.354, 7.294, 23.524], [8.351, 2.044, 23.516], [8.144, 7.549, 21.438], [2.835, 7.692, 17.074], [6.102, 8.02, 21.205], [4.853, 8.548, 25.105], [8.607, 9.218, 20.63], [10.233, 3.429, 21.07], [1.352, 8.549, 25.108], [1.352, 4.771, 23.718], [1.138, 1.212, 19.543], [4.852, 10.018, 23.713], [8.352, 3.295, 25.102], [1.483, 5.279, 14.316], [8.353, 4.769, 23.716], [0.804, 8.336, 19.998], [2.756, 2.623, 18.508], [3.104, 2.002, 25.472], [3.107, 7.254, 25.481], [4.927, 2.056, 19.351], [6.603, 5.882, 24.007], [4.51, 9.68, 19.589], [10.31, 10.058, 19.974], [9.388, 10.488, 18.287], [4.85, 4.77, 23.717], [6.6, 7.254, 25.476], [6.602, 2.003, 25.47], [3.092, 5.863, 21.938], [5.632, 6.01, 19.144], [4.849, 7.295, 23.521], [3.178, 0.899, 21.898], [4.85, 2.044, 23.516], [10.099, 2.001, 25.475], [1.352, 10.019, 23.715], [3.102, 0.633, 24.001], [1.349, 7.297, 23.526], [3.072, 8.83, 22.077], [8.622, 4.561, 21.23], [8.354, 8.547, 25.107], [4.596, 2.265, 21.323], [3.101, 9.695, 25.528], [1.349, 2.046, 23.518], [4.851, 3.295, 25.102], [10.104, 9.694, 25.532], [10.1, 7.252, 25.484], [7.468, 6.614, 18.097], [10.102, 5.885, 24.01], [1.973, 7.485, 21.393], [1.351, 3.297, 25.104], [6.604, 0.632, 24.0], [3.101, 5.885, 24.009], [4.399, 8.214, 18.253], [5.191, 4.144, 20.866], [2.912, 1.353, 16.964], [6.01, 0.693, 21.698], [5.784, 3.897, 18.793], [4.947, 6.137, 21.05], [4.82, 9.559, 21.489], [6.602, 4.443, 25.53], [7.69, 3.686, 19.76], [8.57, 3.781, 15.968], [9.853, 6.17, 21.893], [6.897, 5.76, 21.93], [10.102, 4.442, 25.532], [1.191, 2.098, 21.373], [3.101, 4.443, 25.532], [5.465, 2.092, 14.75], [9.556, 5.832, 14.759], [1.937, 8.412, 16.275], [2.086, 9.795, 16.142], [0.832, 7.814, 15.819], [0.951, 9.306, 11.724], [3.894, 4.143, 15.233], [0.943, 6.263, 18.113], [9.106, 6.882, 17.118], [9.642, 2.556, 18.139], [7.419, 7.562, 14.801], [1.998, 6.022, 13.367], [1.296, 3.75, 17.934], [9.2, 9.322, 15.964], [6.792, 4.984, 17.084], [7.452, 3.789, 16.683], [6.658, 0.312, 18.445], [8.436, 6.288, 19.858], [6.262, 7.056, 14.928], [3.137, 0.031, 16.718], [4.04, 4.007, 17.8], [7.114, 0.407, 15.647], [6.285, 1.252, 15.194], [8.681, 8.841, 12.308], [3.279, 5.762, 12.866], [10.377, 0.562, 21.789], [6.387, 8.225, 17.805]]}, "structure_after_r2SCAN": {"cell_angstrom": [10.5, 10.5, 31.0], "elements": "O Si O O O O Si O O O Si O O Si O O Si Si Si O O Si O O O Si Si O Si O O O Si O O Si Si O O Si O Si O Si O O O O Si Si O O Si O O Si O O Si O O O O O O O Si O O O Si O O O Hf O O O O O Hf O O Hf O O Hf O O O Hf O O O Hf O O O Hf O Hf O O O O O O O O O O O Hf O O Hf Hf Hf O O Hf O O Hf Hf Hf Hf Hf Hf Hf O O O Hf Hf Hf O O O O O O Hf O O Ba B O O O Ba Ba O Ba O B O Ba O B Ba O B B O O B O O O O", "tags": "010010001011001101110100101100110100100110001000000100100001011101101111112212221112112212212112212111222112122222112122222121222111111121111212111111111111111111111111111", "positions_angstrom": [[7.891, 5.193, 6.607], [9.296, 1.914, 10.664], [6.822, 0.282, 8.336], [1.609, 0.13, 8.287], [1.877, 1.509, 10.558], [0.536, 1.276, 6.165], [8.693, 3.921, 7.271], [8.406, 7.182, 8.308], [3.504, 8.915, 12.203], [0.491, 7.145, 8.2], [8.854, 4.741, 10.354], [7.786, 1.811, 10.141], [2.058, 3.404, 5.657], [9.74, 7.282, 9.246], [9.736, 6.115, 10.39], [7.086, 8.932, 10.2], [4.563, 2.6, 8.545], [2.141, 8.314, 11.557], [3.497, 4.833, 11.884], [7.333, 5.079, 10.722], [5.439, 8.671, 8.04], [9.9, 9.552, 11.347], [3.94, 5.146, 5.518], [1.858, 6.798, 5.927], [3.028, 5.28, 10.374], [4.308, 0.776, 6.216], [6.067, 5.967, 11.176], [9.582, 0.645, 11.618], [6.03, 9.64, 9.19], [7.02, 7.79, 6.134], [6.042, 9.7, 12.454], [3.985, 0.974, 12.181], [7.302, 1.797, 8.602], [9.78, 8.759, 9.92], [4.41, 7.724, 5.772], [0.564, 7.515, 6.604], [7.148, 8.679, 11.811], [9.622, 7.086, 5.976], [4.414, 2.258, 5.468], [3.214, 2.064, 11.281], [6.007, 4.106, 18.017], [1.221, 1.483, 9.089], [6.127, 2.892, 8.643], [3.434, 6.524, 6.254], [5.114, 4.939, 11.976], [3.928, 3.719, 7.591], [5.436, 10.142, 5.859], [4.317, 1.161, 7.808], [8.194, 6.815, 6.727], [3.628, 3.622, 6.002], [8.135, 2.38, 7.318], [1.361, 7.228, 12.459], [0.884, 2.815, 6.586], [3.536, 6.479, 7.864], [10.136, 1.581, 9.327], [1.424, 10.497, 6.665], [8.848, 4.271, 8.831], [2.868, 0.084, 5.929], [5.616, 8.594, 6.423], [9.476, 3.462, 11.199], [0.703, 9.109, 6.346], [6.686, 7.152, 12.107], [2.915, 3.352, 12.188], [4.819, 10.117, 10.16], [10.112, 3.799, 6.497], [4.093, 2.604, 10.055], [3.577, 6.56, 9.499], [1.507, 2.741, 8.102], [5.157, 6.64, 9.987], [3.653, 11.03, 17.632], [4.594, 10.031, 11.78], [2.649, 7.785, 10.083], [4.931, 7.624, 15.018], [2.61, 8.596, 20.536], [9.304, 2.129, 24.662], [7.557, 11.512, 24.375], [1.968, 4.533, 21.137], [5.805, 11.19, 26.187], [7.555, 8.789, 24.183], [7.552, 3.539, 24.176], [7.29, 9.17, 22.141], [2.307, 8.763, 17.688], [5.27, 9.501, 21.901], [4.054, 10.043, 25.764], [7.797, 10.85, 21.422], [9.37, 4.934, 21.579], [0.553, 10.045, 25.768], [0.553, 6.266, 24.378], [0.337, 2.667, 20.206], [4.053, 11.514, 24.372], [7.553, 4.79, 25.762], [1.17, 6.069, 14.58], [7.554, 6.264, 24.375], [-0.025, 9.774, 20.682], [1.918, 3.898, 19.116], [2.305, 3.498, 26.131], [2.308, 8.749, 26.14], [4.175, 3.465, 20.027], [5.804, 7.378, 24.666], [3.804, 10.98, 20.176], [9.522, 11.511, 20.661], [8.615, 11.849, 18.952], [4.052, 6.265, 24.376], [5.8, 8.75, 26.135], [5.803, 3.498, 26.129], [2.305, 7.329, 22.603], [4.756, 7.493, 19.744], [4.05, 8.79, 24.18], [2.373, 2.391, 22.534], [4.052, 3.539, 24.175], [9.3, 3.497, 26.134], [0.553, 11.514, 24.375], [2.303, 2.129, 24.66], [0.55, 8.792, 24.185], [2.25, 10.326, 22.698], [7.853, 6.234, 21.766], [7.555, 10.042, 25.766], [3.79, 3.735, 21.982], [2.302, 11.191, 26.188], [0.55, 3.542, 24.178], [4.052, 4.79, 25.761], [9.305, 11.189, 26.191], [9.301, 8.747, 26.144], [6.819, 7.786, 18.776], [9.303, 7.38, 24.669], [1.163, 8.954, 22.072], [0.552, 4.792, 25.764], [5.806, 2.127, 24.66], [2.302, 7.38, 24.668], [3.803, 9.399, 18.932], [4.453, 5.595, 21.484], [2.23, 2.461, 17.754], [5.193, 2.18, 22.34], [4.901, 5.314, 19.396], [4.145, 7.582, 21.712], [3.987, 11.067, 22.1], [5.803, 5.938, 26.189], [6.979, 5.696, 20.029], [7.742, 5.097, 16.643], [9.092, 7.657, 22.556], [6.113, 7.239, 22.561], [9.303, 5.937, 26.191], [0.354, 3.627, 22.018], [2.302, 5.938, 26.191], [5.16, 3.487, 15.181], [9.299, 6.807, 15.485], [1.356, 9.483, 16.964], [1.373, 10.884, 16.965], [0.284, 8.832, 16.479], [0.997, 9.478, 11.595], [3.59, 5.518, 15.81], [0.371, 7.485, 18.928], [8.477, 7.968, 17.816], [8.78, 3.945, 18.814], [7.262, 8.566, 15.05], [1.766, 6.331, 13.443], [0.478, 4.987, 18.412], [8.611, 10.421, 16.758], [5.877, 6.341, 17.6], [6.596, 5.15, 17.307], [5.813, 1.638, 18.903], [7.725, 8.025, 20.574], [6.073, 8.123, 15.042], [2.462, 1.15, 17.452], [3.184, 5.36, 18.414], [6.722, 1.788, 16.206], [5.949, 2.646, 15.674], [8.71, 8.867, 12.272], [2.998, 5.729, 13.117], [9.603, 2.088, 22.454], [5.827, 9.461, 18.427]]}, "run_times": ["melt and quench of 2 cells with the learned potential PET-MAD, 64 runs (171 atoms): 2,115 to 7,243 s each on 4 vCPUs (AMD EPYC, Intel Xeon).", "r²SCAN relaxation, 126 runs (171 atoms): 145 to 894 s each on 16 vCPUs (AMD EPYC, Intel Xeon).", "HSE06 single point, 4 runs (171 atoms): 556 to 896 s each on 16 vCPUs (AMD EPYC, Intel Xeon)."]}